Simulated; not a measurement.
{"formula": "Tl5IBr4", "space_group": "I4/mmm", "property": "refractive index and optical absorption", "method": {"name": "r²SCAN+rVV10 by independent particles, moved to HSE06's gap, without excitons, local fields, phonons or spin–orbit coupling", "program": "dft", "known_error": "In our tests on 54 crystals with direct gaps over 1.2 eV, it missed the refractive index measured below the gap by 3% on average, while Abbe numbers were about a quarter too high, and absorption near the edge was often only half the measured."}, "notes": ["If p, d or f levels of Tl and I form a band edge, spin–orbit coupling mixes them, which can brighten a weak or forbidden transition, though not one that parity forbids.", "The onsets share the error of HSE06's gap. In our tests on ten halides of Tl or Pb, HSE06 without spin–orbit coupling missed the measured gap by 0.3 eV on average, either way.", "In our tests on five halides of Tl or Pb, HSE06's gap with the coupling was 0.4 to 1.0 eV narrower than the measured one.", "Coordinates of k are in the reciprocal axes of the conventional cell.", "The remaining notes are on the crystal's structure and ground state.", "Without spin–orbit coupling, the gap in r²SCAN+rVV10 of a halide of Tl or Pb is typically about 10% too narrow.", "With spin–orbit coupling a gap in r²SCAN+rVV10 is usually too narrow, so it needn't be nearer the real one than the gap without."], "caution": "Some of these results are doubtful; see the notes after them.", "structure": {"cell": {"a": 4.726, "c": 33.324}, "sites": [["Tl", "2a", 0, 0, 0], ["Tl", "4e", 0, 0, 0.1995], ["Tl", "4e", 0, 0, 0.3963], ["I", "2b", 0, 0, 0.5], ["Br", "4e", 0, 0, 0.1], ["Br", "4e", 0, 0, 0.2976]], "relaxed_in": "r²SCAN+rVV10", "starting_structure": "a calculated one from the Alexandria database"}, "values": {"refractive_index_at_long_wavelengths": 2.26, "electronic_permittivity": 5.09, "refractive_index_at_589_nm": 2.41, "refractive_index_at_589_nm_by_polarisation": {"across c": 2.41, "along c": 2.4}, "birefringence_at_long_wavelengths": 0.005, "birefringence_at_589_nm": 0.009, "abbe_number": null, "onset_of_direct_absorption_at_1_per_μm_eV": 2.83, "onset_above_band_gap_eV": 0.56, "onset_of_direct_absorption_at_10_per_μm_eV": 3.61, "direct_absorption_at_589_nm_per_μm": 0, "efficiency_of_an_ideal_solar_cell_0.5_μm_thick_by_direct_absorption_percent": 8.3}, "measured": ["Measured on Tl5Br4I (phase not stated): refractive index 2.468 (at 589 nm)."], "ground_state": {"method": "r²SCAN+rVV10", "program": "dft", "energy_above_hull_meV_per_atom": 39, "magnetic_order": "none"}, "notes_on_the_results": {"notes": ["Every transition is moved up by 0.37 eV, which makes the least direct gap 2.26 eV, as in HSE06. That is also its band gap.", "The transition across r²SCAN+rVV10's least direct gap, at the zone-boundary point k = (0.5, 0, 0.5), is weak: its Kane energy 2|p|²/m is 0.14 eV, as a mean over polarisations (0.13 across c and 0.15 along c). The first transition at that point whose mean Kane energy is 1 eV or more lies 0.57 eV higher.", "Direct absorption that is under 1 per μm, but can still matter in a thick piece, begins at the least direct gap of 2.26 eV.", "Up to 9 eV, the mean ε₂, smoothed by 0.1 eV, has a peak of 11 at 5.3 eV.", "The mean index rises by 0.1424 from 656 to 486 nm, for an Abbe number of 9.9, which doesn't count, since the crystal absorbs at or near those wavelengths.", "Sunlight (AM1.5G) offers 9.6 mA/cm² above the band gap of 2.26 eV, of which a film 500 nm thick on a mirror, with no reflection at its front, absorbs 4.6. With only the radiative loss of a perfect absorber with that gap, a film's efficiency would be 8.3%.", "Spin–orbit coupling, which is left out, narrows the least direct gap by 0.27 eV, and may move the onsets by as much. The absorption at 589 nm could then be much stronger.", "The remaining notes are on the crystal's structure and ground state.", "Another structure of this formula, one from Alexandria in space group C2/m, lies 8 meV per atom below the crystal."]}, "run_times": {"this_property": ["HSE06 single point with band energies (10 atoms, 25 k-points, bands at 1 k-point): 17 s on 16 vCPUs (Intel Xeon).", "r²SCAN+rVV10 single point with independent-particle optics (10 atoms, 49 k-points, 118 bands, k·p interpolation between the k-points): 61 s on 4 vCPUs (Intel Xeon).", "r²SCAN+rVV10 single point with independent-particle optics (10 atoms, 49 k-points, 1 k-point for the optics, 22 empty bands): 32 s on 4 vCPUs (Intel Xeon).", "Together these used 11 vCPU-minutes."]}}